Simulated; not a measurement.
{"conductor": "MoP (WC type)", "space_group": "P-6m2 (187)", "shape": "a free-standing (10-10) film whose faces are the two unlike sides of one cut, with the upper ending in P", "atoms_in_the_bare_cut's_repeat": "Mo4P4", "nominal_thickness_nm_at_r²SCAN's_lattice": 1.12, "series": ["The (10-10) films of MoP (WC type) whose faces are the two unlike sides of one cut, with the upper ending in P", "Conductors' bare films of about 1.15 nm in thickness"], "about": "The ballistic conductance counts the channels that are open along the current, with the atoms at rest. It's the most that this perfect periodic structure could pass, with ideal contacts, and isn't a resistivity: a real line conducts far less once it's longer than a mean free path, and roughness can scatter its surface's states most.", "method": "Plane-wave PAW DFT in VASP, in r²SCAN, PBEsol, RPBE and PBEsol+SOC, at 450 eV, with the datasets P and Mo_pv, about 15 Å of vacuum and no dipole correction. The structure is r²SCAN's, and in PBEsol and RPBE it's scaled evenly to that method's own bulk volume, without being relaxed again. PBEsol+SOC adds spin–orbit coupling to PBEsol's converged potential, without further self-consistency. The self-consistent run, which gives the work function, has a Gaussian smearing of 0.06 eV, and k-points that span 60 Å or more. In its fixed potential we took the bands and their slopes at 1722 k-points in r²SCAN, on a mesh that is 3 times as fine near the Fermi level. Our own script then continued each level linearly across its cell of that mesh, found the chemical potential at 300 K, and averaged the number of open channels over the electrons' energies. The bulk's values are calculated likewise, along the same direction. The nominal thickness is that of a layer that holds the conductor's atoms at the bulk's mean volume for an atom. The excess energy is at 0 K, over as much of the bulk crystal as its atoms make. 1 fΩ m² is 10⁻¹⁵ Ω m², and one quantum is 77.5 µS.", "structure_found_by": "It's a flat cut through the crystal. It keeps r²SCAN's bulk lattice along its plane, in the shortest repeat. PBEsol relaxed all its atoms, both as cut and from a shaken start with no symmetry. The shaken one ended no lower, to within 5 meV, so r²SCAN then relaxed the other. Longer repeats and other packings weren't searched, so it needn't be the lowest form, and a real film might reconstruct or break up. r²SCAN's relaxation has 0.1 eV of smearing, and k-points that span 40 Å or more. With those it also tried a start with parallel moments and one with mixed signs. No moment of 0.1 μB stayed that lowers the cell by 3 meV, so the final runs start with no spin.", "tests": "Our sums gave free electrons' exact conductance within 1% in one, two and three dimensions, but they can miscount at a node or a small gap, usually upwards, unless the mesh there is very fine. Several metals' bulk conductances are within about 1% of those that a second code, our DFT code, gave by another method, and CoSi's and CuAl2's within 3%. A finer mesh moved most tested bulks' by at most about 1%. In seven films, of Cu, Ru, Mo, NiAl, MoP, CoSi and NbAs, a cutoff of 600 eV, 5 Å more vacuum, denser k-points or a finer mesh for the bands moved r²SCAN's conductance by at most 1.1%, its excess energy by 0.4% and its work function by 0.03 eV (0.7%). ", "lab_check": "The conductance hasn't been checked against measurements. The work functions missed our check, on 24 clean faces of ten elements, in films of 1.5 nm or more, against Derry, Kern and Worth's recommended values (as arXiv:1902.07811 quotes them). On average r²SCAN's were 0.28 eV (5.9%) off, PBEsol's 0.20 eV (4.2%) and RPBE's 0.41 eV (8.7%), mostly too low, where our mark was 5%. Their changes between faces were 38 to 43% off, against a mark of 35%, though about 89% had the right sign.", "results": {"r²SCAN": {"ballistic_conductance_along": {"[0001]": {"in_quanta_of_2e2_over_h_per_nm_of_width": 8.09, "per_area_of_the_cross_section_per_fOhm_m2": 0.559, "the_bulk's_per_fOhm_m2": 0.734, "over_the_bulk's": 0.761, "quanta_with_the_chemical_potential_shifted_by_eV": {"-0.2": 8.25, "-0.1": 7.43, "+0.1": 8.17, "+0.2": 7.45}, "conductivity_over_the_bulk's_if_all_states_had_one_lifetime": 0.415}, "[1-210]": {"in_quanta_of_2e2_over_h_per_nm_of_width": 7.87, "per_area_of_the_cross_section_per_fOhm_m2": 0.544, "the_bulk's_per_fOhm_m2": 0.6, "over_the_bulk's": 0.908, "quanta_with_the_chemical_potential_shifted_by_eV": {"-0.2": 7.31, "-0.1": 7.57, "+0.1": 7.06, "+0.2": 6.92}, "conductivity_over_the_bulk's_if_all_states_had_one_lifetime": 0.528}}, "density_of_states_at_the_chemical_potential_per_eV_and_atom_of_the_conductor": 0.662, "the_bulk's_density_of_states": 0.369, "mean_of_the_two_faces'_work_functions_eV": 4.77, "excess_energy_eV_per_atom": 0.366, "excess_energy_per_nominal_surface_J_m2": 2.28}, "PBEsol": {"lengths_scaled_by": 0.993, "ballistic_conductance_along": {"[0001]": {"in_quanta_of_2e2_over_h_per_nm_of_width": 8.66, "per_area_of_the_cross_section_per_fOhm_m2": 0.603, "the_bulk's_per_fOhm_m2": 0.758, "over_the_bulk's": 0.795, "quanta_with_the_chemical_potential_shifted_by_eV": {"-0.2": 9.2, "-0.1": 7.9, "+0.1": 8.2, "+0.2": 7.55}, "conductivity_over_the_bulk's_if_all_states_had_one_lifetime": 0.441}, "[1-210]": {"in_quanta_of_2e2_over_h_per_nm_of_width": 8.2, "per_area_of_the_cross_section_per_fOhm_m2": 0.57, "the_bulk's_per_fOhm_m2": 0.628, "over_the_bulk's": 0.909, "quanta_with_the_chemical_potential_shifted_by_eV": {"-0.2": 8.15, "-0.1": 7.94, "+0.1": 7.08, "+0.2": 6.99}, "conductivity_over_the_bulk's_if_all_states_had_one_lifetime": 0.523}}, "density_of_states_at_the_chemical_potential_per_eV_and_atom_of_the_conductor": 0.703, "the_bulk's_density_of_states": 0.384, "mean_of_the_two_faces'_work_functions_eV": 4.86, "excess_energy_eV_per_atom": 0.384, "excess_energy_per_nominal_surface_J_m2": 2.43}, "RPBE": {"lengths_scaled_by": 1.0061, "ballistic_conductance_along": {"[0001]": {"in_quanta_of_2e2_over_h_per_nm_of_width": 8.45, "per_area_of_the_cross_section_per_fOhm_m2": 0.581, "the_bulk's_per_fOhm_m2": 0.737, "over_the_bulk's": 0.788, "quanta_with_the_chemical_potential_shifted_by_eV": {"-0.2": 8.83, "-0.1": 7.59, "+0.1": 7.92, "+0.2": 7.09}, "conductivity_over_the_bulk's_if_all_states_had_one_lifetime": 0.428}, "[1-210]": {"in_quanta_of_2e2_over_h_per_nm_of_width": 7.98, "per_area_of_the_cross_section_per_fOhm_m2": 0.548, "the_bulk's_per_fOhm_m2": 0.604, "over_the_bulk's": 0.907, "quanta_with_the_chemical_potential_shifted_by_eV": {"-0.2": 7.69, "-0.1": 7.63, "+0.1": 6.92, "+0.2": 6.72}, "conductivity_over_the_bulk's_if_all_states_had_one_lifetime": 0.514}}, "density_of_states_at_the_chemical_potential_per_eV_and_atom_of_the_conductor": 0.755, "the_bulk's_density_of_states": 0.408, "mean_of_the_two_faces'_work_functions_eV": 4.63, "excess_energy_eV_per_atom": 0.314, "excess_energy_per_nominal_surface_J_m2": 1.93}, "PBEsol+SOC": {"lengths_scaled_by": 0.993, "ballistic_conductance_along": {"[0001]": {"in_quanta_of_2e2_over_h_per_nm_of_width": 8.56, "per_area_of_the_cross_section_per_fOhm_m2": 0.596, "the_bulk's_per_fOhm_m2": 0.757, "over_the_bulk's": 0.787, "quanta_with_the_chemical_potential_shifted_by_eV": {"-0.2": 9.1, "-0.1": 7.98, "+0.1": 8.18, "+0.2": 7.47}, "conductivity_over_the_bulk's_if_all_states_had_one_lifetime": 0.436}, "[1-210]": {"in_quanta_of_2e2_over_h_per_nm_of_width": 8.11, "per_area_of_the_cross_section_per_fOhm_m2": 0.565, "the_bulk's_per_fOhm_m2": 0.627, "over_the_bulk's": 0.9, "quanta_with_the_chemical_potential_shifted_by_eV": {"-0.2": 8.15, "-0.1": 7.91, "+0.1": 7.08, "+0.2": 6.87}, "conductivity_over_the_bulk's_if_all_states_had_one_lifetime": 0.515}}, "density_of_states_at_the_chemical_potential_per_eV_and_atom_of_the_conductor": 0.696, "the_bulk's_density_of_states": 0.385}}, "agreement_on_the_conductance_per_area": {"[0001]": {"range_across_methods_as_percent_of_their_mean": 7, "it_is": "below the bulk's in every method"}, "[1-210]": {"range_across_methods_as_percent_of_their_mean": 5, "it_is": "below the bulk's in every method"}}, "inside_the_film": {"about": "In r²SCAN. The shares of the conductance along [0001] weigh each state by its projections on the atoms' spheres, which favour d orbitals.", "layers": 8, "spacings_of_the_top_layers_in_the_bulk_and_here_A": [[0.934, 1.039], [1.868, 1.817], [0.934, 0.914]], "percent_of_the_conductance_by_layer_from_the_top": [["P", 6.7], ["Mo", 32.5], ["P", 1.7], ["Mo", 17.5], ["P", 1.2], ["Mo", 12.5], ["P", 1.6], ["Mo", 26.3]]}, "structure_in_r²SCAN": {"repeat_A": [[3.1801, 0.0, 0.0], [0.0, 3.2359, 0.0]], "currents'_directions": {"[0001]": [1.0, 0.0, 0.0], "[1-210]": [0.0, -1.0, 0.0]}, "atoms_A": [["Mo", 3.18, -1.618, 7.687], ["P", 1.59, 0.0, 8.328], ["Mo", 3.18, 0.0, 10.225], ["P", 1.59, -1.618, 11.197], ["Mo", 3.18, -1.618, 13.087], ["P", 1.59, 0.0, 14.001], ["Mo", 3.18, 0.0, 15.818], ["P", 1.59, -1.618, 16.856]]}, "run_times": ["r²SCAN relaxation of a bulk crystal, in VASP, 2 runs (2 atoms): 23 to 80 s each on 16 vCPUs (AMD EPYC).", "r²SCAN bands of a bulk crystal, in VASP (2 atoms): 307 s on 16 vCPUs (AMD EPYC).", "PBEsol relaxation of a bulk crystal, in VASP, 2 runs (2 atoms): 12 to 25 s each on 16 vCPUs (AMD EPYC).", "PBEsol bands of a bulk crystal, in VASP (2 atoms): 85 s on 16 vCPUs (Intel Xeon).", "RPBE relaxation of a bulk crystal, in VASP, 2 runs (2 atoms): 9 to 28 s each on 16 vCPUs (AMD EPYC).", "RPBE bands of a bulk crystal, in VASP (2 atoms): 112 s on 16 vCPUs (AMD EPYC).", "PBEsol bands with spin–orbit coupling of a bulk crystal, in VASP (2 atoms): 344 s on 16 vCPUs (AMD EPYC).", "PBEsol relaxation of a film, in VASP, 2 runs (8 atoms): 170 to 793 s each on 16 vCPUs (AMD EPYC, Intel Xeon).", "r²SCAN relaxation of a film, in VASP (8 atoms): 517 s on 16 vCPUs (Intel Xeon).", "r²SCAN single point of a film, in VASP, 2 runs (8 atoms): 368 to 469 s each on 16 vCPUs (Intel Xeon).", "r²SCAN bands of a film, in VASP (8 atoms): 5,091 s on 16 vCPUs (AMD EPYC).", "r²SCAN single point of a bulk crystal, in VASP (2 atoms): 281 s on 16 vCPUs (Intel Xeon).", "PBEsol bands of a film, in VASP (8 atoms): 1,902 s on 16 vCPUs (AMD EPYC).", "PBEsol single point of a bulk crystal, in VASP (2 atoms): 63 s on 16 vCPUs (Intel Xeon).", "RPBE bands of a film, in VASP (8 atoms): 1,785 s on 16 vCPUs (Intel Xeon).", "RPBE single point of a bulk crystal, in VASP (2 atoms): 49 s on 16 vCPUs (Intel Xeon).", "PBEsol bands with spin–orbit coupling of a film, in VASP (8 atoms): 8,921 s on 16 vCPUs (AMD EPYC)."]}